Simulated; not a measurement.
{"formula": "RbUF5", "space_group": "P2_1/c", "property": "band gap", "method": {"name": "HSE06, without phonons or spin–orbit coupling", "program": "dft", "known_error": "We have no test on such magnets, and in our tests on four magnetic dioxides of actinides HSE06 missed the measured gap by 0.3 eV on average."}, "notes": ["Spin–orbit coupling, which is left out, splits a partly filled f shell, and may change this gap markedly.", "Coordinates of k are in the reciprocal axes of the conventional cell.", "The remaining notes are on the crystal's structure and ground state.", "The ground state's moments on uranium are the spins alone, without the orbital moments that spin–orbit coupling brings. The real moments on uranium, and their order, may be quite different, or they may vanish.", "r²SCAN+U can choose the wrong magnetic order, or give one to a crystal that really has none."], "caution": "The crystal's structure or ground state is in some doubt; see the notes after the results.", "structure": {"cell": {"a": 8.174, "b": 13.83, "c": 8.259, "beta": 100.62}, "sites": [["Rb", "4e", 0.2136, 0.0174, 0.3009], ["Rb", "4e", 0.285, 0.0123, 0.7788], ["U", "4e", 0.0634, 0.7496, 0.5606], ["U", "4e", 0.4948, 0.7498, 0.4253], ["F", "4e", 0.0486, 0.5944, 1.0312], ["F", "4e", 0.0285, 0.1078, 0.8956], ["F", "4e", 0.0264, 0.1933, 0.2072], ["F", "4e", 0.2164, 0.6907, 0.8317], ["F", "4e", 0.2191, 0.2216, 0.5074], ["F", "4e", 0.2827, 0.6496, 0.5015], ["F", "4e", 0.3432, 0.6863, 0.1588], ["F", "4e", 0.4054, 0.2046, 0.8052], ["F", "4e", 0.4173, 0.1038, 0.1023], ["F", "4e", 0.4842, 0.0944, 0.5554]], "relaxed_in": "r²SCAN+U (U = 1 eV on uranium)", "starting_structure": "a measured one from the Crystallography Open Database"}, "values": {"band_gap_eV": 3.46, "gap_type": "direct", "valence_top_at": "zone-boundary point k = (0.5, 0, 0)", "conduction_bottom_at": "zone-boundary point k = (0.5, 0, 0)", "least_direct_gap_eV": 3.46, "band_gap_with_spin_orbit_eV": null, "sizes_of_the_largest_moments_within_atomic_spheres_μB": {"U": 1.66}}, "ground_state": {"method": "r²SCAN+U", "program": "dft", "energy_above_hull_meV_per_atom": 0, "band_gap_eV": 1.86, "band_gap_with_spin_orbit_eV": 1.69, "magnetic_order": "ferromagnetic", "kind_of_order_is_decided_in_this_method": false}, "notes_on_the_results": {"notes": ["Both edges belong to the majority spin.", "HSE06 with spin–orbit coupling isn't set up here for magnets. The change that the coupling makes in r²SCAN+U would leave a gap of 3.28 eV, but what it does to this partly filled shell there needn't hold in HSE06.", "The remaining notes are on the crystal's structure and ground state.", "The magnetic order is undecided, since the lowest states are too close to rank with confidence.", "The ground state's band edges weren't searched for again with spin–orbit coupling, so its gap with that may be too wide."]}, "run_times": {"this_property": ["HSE06 single point with band energies, 2 runs (56 atoms, 6 k-points, bands at 6 k-points, spin-polarised): 21 to 24 min each on 32 vCPUs.", "PBEsol+U single point, 2 runs (56 atoms, 4 k-points, spin-polarised): 71 s to 3.4 min each on 4 vCPUs (AMD EPYC).", "PBEsol+U search for the lowest filling of the orbitals (56 atoms, 4 k-points, spin-polarised, light settings): 5.7 min on 16 vCPUs (AMD EPYC).", "Together these used 25 vCPU-hours."]}}